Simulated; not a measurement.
{"material": "amorphous SiO₂/largely crystalline HfO₂ with an oxide layer of 50% Pm and 50% Zr, at 3.6×10¹⁴ cations/cm²", "family": "thinner and thicker dipole layers between amorphous silica and largely crystalline hafnia", "design": {"dopant": "Pm", "codopant": "Zr", "share": 50, "cations": 4}, "added_cations_1e14_per_cm2": {"Pm": 1.81, "Zr": 1.81}, "method": "Learned potentials made this structure. NEP89 quenched the two films, and PET-MAD relaxed them, and then, with every mass set to 25 u, melted the middle of the stack at 5000 K, held it at 3200 K for 4.5 ps, cooled it to 1400 K in 9 ps and then to 100 K, and relaxed it. r²SCAN in our DFT code at 500 eV (PAW, Γ point, dipole correction) then relaxed it for up to 12 steps, towards 0.12 eV/Å. Atoms tagged 0 stayed where the potentials put them, and those tagged 2 moved as one body. The undoped stacks' and crystalline oxides' values were calculated beforehand in our DFT code, with the same PAW files. A threshold shift is the vacuum step of a blank, which is the same stack with a layer of HfO₂, less this stack's. The learned potential is poor for open 4f shells, so it melted La in place of Pm, and only the DFT relaxation tells the two apart. There Pm is trivalent, with its 4f electrons held in the core, so their levels are left out of the gap. The blank's layer has as many cations as this one. What HSE06 adds to the blank is taken from a blank with eight. No cell was tested for whether bonds still join the silica to the hafnia.", "check_against_measurements": "At this dose the method failed its check. With La, Al and Y, mean shifts from the blank were 0.165 V off, where predicting no shift gives 0.166, though the three came out in the measured order. From the stack with no layer, which wasn't the check's zero, they were 0.05 V off. The measured values were interpolated or scaled from other doses, and the other elements and quantities are unchecked at this one. No measured shift was compared for Pm. No measured shift was compared for Zr.", "limits": "There is no silicon channel, gate metal or fixed charge, and the layer was put at the interface by hand. The potentials have no explicit long-range electrostatics. PET-MAD's energies favour large dipoles more than r²SCAN's do, so it probably exaggerates differences between layers. The slab's free faces can set its gap. The melt's height is fixed by an assumed volume for each oxide, which the added thickness mostly repeats.", "note": "This is one small glass. Its step scatters from glass to glass by 0.6 to 1.2 V, depending on the layer, so only the mean of many is a prediction. A state's shares are as our DFT code divides it among the atoms, and another division would give other shares.", "caution": "Some of these results are doubtful; see the notes after them.", "zero_of_the_shifts": "The blank only adds HfO₂ to HfO₂, which should shift nothing, yet its vacuum step lies 0.21 ± 0.05 V from that of the stack with no layer, for an unknown cause. So the zero of these shifts is unsure by about that much, and those from the blank were mostly more negative than the measured ones.", "threshold_shift_of_all_cells_V": {"mean": -0.258, "standard_error": 0.069, "cells": 127, "mean_from_the_stack_with_no_layer": -0.045}, "r2SCAN": {"vacuum_step_hafnia_less_silica_eV": -0.649, "slab_gap_eV": 3.948, "highest_filled_state_shares": {"O": 0.95, "Si": 0.0, "Hf": 0.05, "Pm": 0.0, "Zr": 0.0}, "lowest_empty_state_shares": {"O": 0.38, "Si": 0.04, "Hf": 0.11, "Pm": 0.46, "Zr": 0.01}, "threshold_shift_V": -1.667, "largest_force_left_eV_per_angstrom": 0.11, "dopants": {"Pm": {"effective_coordination_number": 4.79, "oxygen_bond_angstrom": 2.351, "share_of_its_oxygens_on_Si": 0.5, "share_of_its_oxygens_on_Hf": 0.6}, "Zr": {"effective_coordination_number": 5.52, "oxygen_bond_angstrom": 2.102, "share_of_its_oxygens_on_Si": 0.1, "share_of_its_oxygens_on_Hf": 0.8}}, "Si_O_Si_bridges": 43, "oxygens_on_one_Si": 10, "O_O_bonds": 0}, "structure_from_the_learned_potentials": {"cell_angstrom": [10.5, 10.5, 28.0], "elements": "O O Si O Si O O O O O Si Si O O O O O O O Si O O Si O O O O O Si O O O O Si O Si O Si O O Si O O O Si O O O Si O Si Si Si Si Si O O O O O O O O O Si Si Si Si O Si O Si Hf O O O Hf Hf O O O O O O Hf Hf O O O O O O O O O O O O O O O Hf Hf O O Hf Hf O O Hf Hf O O O Hf O O Hf Hf Hf O Hf O O O O O Hf O O Hf Hf O Hf O O O O Hf Hf O O Hf Hf O Pm O O O O Pm O Zr Zr O", "tags": "00010011011110000011101100110101000001010110010010111111110011111000000011221221212122212111122122222211211112222122112211212112221121111212111211111111111", "positions_angstrom": [[3.497, 2.172, 6.328], [4.709, 10.22, 8.655], [0.591, 2.062, 8.69], [7.505, 2.612, 9.422], [2.102, 1.363, 6.338], [1.678, 7.81, 5.23], [0.655, 2.129, 10.306], [3.124, 3.872, 11.775], [9.574, 1.588, 8.346], [8.531, 0.425, 10.51], [6.879, 4.027, 9.828], [8.785, 6.034, 11.274], [5.555, 3.82, 10.75], [1.025, 2.388, 5.673], [9.637, 4.157, 6.421], [4.038, 8.484, 5.882], [7.383, 0.137, 8.297], [5.687, 0.768, 6.488], [4.669, 8.406, 10.903], [4.6, 4.692, 11.729], [10.222, 6.019, 10.421], [10.448, 8.305, 8.963], [4.606, 1.024, 9.609], [7.879, 4.769, 10.875], [1.365, 6.654, 7.611], [8.922, 6.267, 8.041], [8.238, 7.319, 10.354], [2.332, 7.721, 9.88], [2.509, 8.99, 5.988], [8.229, 9.39, 12.537], [2.26, 10.498, 5.463], [3.267, 1.423, 10.429], [4.19, 7.248, 8.259], [8.236, 1.189, 9.165], [9.948, 6.637, 5.695], [6.011, 10.142, 7.629], [7.526, 5.428, 6.001], [3.925, 7.344, 9.92], [5.747, 3.474, 6.403], [4.474, 1.884, 12.738], [4.978, 2.168, 6.942], [9.064, 6.373, 12.826], [10.452, 3.724, 12.37], [4.911, 2.234, 8.586], [9.001, 5.64, 6.55], [4.758, 2.697, 18.769], [5.216, 6.1, 6.363], [1.629, 1.094, 7.887], [0.327, 2.248, 11.896], [0.963, 3.523, 8.05], [4.857, 8.412, 12.565], [9.481, 7.06, 9.32], [5.67, 0.835, 12.342], [3.172, 2.229, 11.833], [10.197, 10.216, 15.456], [4.146, 5.975, 10.807], [5.082, 4.743, 13.27], [1.803, 1.811, 12.594], [6.573, 4.87, 8.456], [2.074, 9.091, 7.541], [7.171, 1.263, 12.753], [5.731, 0.79, 10.727], [9.808, 1.16, 12.478], [4.533, 2.409, 15.452], [8.437, 0.386, 12.115], [6.244, 4.941, 6.849], [4.938, 7.596, 6.891], [1.471, 7.997, 8.536], [6.199, 8.6, 7.163], [1.042, 6.544, 6.012], [1.518, 5.007, 5.728], [0.704, 3.779, 6.448], [1.158, 5.975, 17.036], [7.785, 3.642, 14.61], [6.37, 6.514, 20.955], [9.87, 3.991, 20.765], [6.46, 3.895, 18.638], [8.12, 5.398, 21.247], [8.115, 9.278, 22.701], [8.204, 10.387, 19.154], [6.37, 3.989, 20.763], [7.773, 2.514, 19.174], [2.869, 6.513, 20.956], [9.889, 5.221, 16.287], [4.619, 5.399, 21.247], [1.118, 0.151, 21.233], [8.123, 6.839, 22.767], [3.036, 5.008, 16.928], [9.869, 1.27, 20.947], [10.23, 1.3, 14.993], [4.808, 7.987, 18.552], [1.284, 9.814, 15.307], [2.625, 2.214, 17.494], [4.617, 9.278, 22.704], [4.619, 6.838, 22.77], [4.54, 7.507, 15.702], [6.366, 9.242, 20.751], [4.618, 4.025, 22.716], [9.87, 6.516, 20.945], [4.617, 1.583, 22.761], [9.87, 9.245, 20.749], [6.37, 7.988, 22.337], [4.469, 6.417, 17.306], [4.6, 0.005, 19.093], [2.869, 9.239, 20.75], [7.994, 7.847, 13.815], [8.138, 1.418, 17.666], [6.603, 2.624, 16.894], [6.462, 0.102, 17.203], [1.118, 5.399, 21.246], [9.87, 7.986, 22.332], [1.12, 4.025, 22.718], [1.119, 1.582, 22.764], [1.342, 5.099, 18.893], [2.869, 7.988, 22.338], [2.868, 1.266, 20.945], [7.853, 5.364, 18.883], [2.817, 8.326, 15.227], [9.869, 2.732, 22.345], [6.369, 2.731, 22.343], [3.494, 10.158, 16.7], [9.809, 9.11, 18.63], [8.118, 4.024, 22.719], [1.126, 3.812, 14.804], [2.867, 3.989, 20.762], [4.61, 5.198, 19.096], [2.484, 7.622, 17.403], [4.617, 0.15, 21.231], [1.114, 6.838, 22.767], [6.369, 1.266, 20.949], [8.449, 6.372, 17.233], [2.977, 3.825, 18.641], [8.119, 1.583, 22.765], [3.027, 9.28, 18.5], [1.159, 9.926, 18.991], [5.98, 5.11, 16.754], [9.484, 2.698, 17.032], [1.118, 9.277, 22.703], [9.658, 3.347, 15.265], [8.119, 0.152, 21.232], [5.174, 9.963, 12.987], [3.417, 8.106, 13.29], [6.372, 9.247, 18.674], [2.869, 2.732, 22.341], [1.591, 6.747, 15.066], [1.27, 5.388, 13.156], [9.265, 9.09, 14.84], [7.909, 8.064, 18.244], [7.657, 6.939, 15.549], [6.141, 7.575, 13.048], [2.176, 1.712, 15.304], [9.67, 10.359, 17.041], [5.923, 3.885, 15.086], [4.782, 1.376, 17.265], [10.264, 7.342, 17.744]]}, "structure_after_r2SCAN": {"cell_angstrom": [10.5, 10.5, 28.0], "elements": "O O Si O Si O O O O O Si Si O O O O O O O Si O O Si O O O O O Si O O O O Si O Si O Si O O Si O O O Si O O O Si O Si Si Si Si Si O O O O O O O O O Si Si Si Si O Si O Si Hf O O O Hf Hf O O O O O O Hf Hf O O O O O O O O O O O O O O O Hf Hf O O Hf Hf O O Hf Hf O O O Hf O O Hf Hf Hf O Hf O O O O O Hf O O Hf Hf O Hf O O O O Hf Hf O O Hf Hf O Pm O O O O Pm O Zr Zr O", "tags": "00010011011110000011101100110101000001010110010010111111110011111000000011221221212122212111122122222211211112222122112211212112221121111212111211111111111", "positions_angstrom": [[3.497, 2.172, 6.328], [4.709, 10.22, 8.655], [0.591, 2.062, 8.69], [7.498, 2.604, 9.409], [2.102, 1.363, 6.338], [1.678, 7.81, 5.23], [0.687, 2.132, 10.319], [3.109, 3.834, 11.751], [9.574, 1.588, 8.346], [8.591, 0.406, 10.463], [6.875, 4.015, 9.816], [8.824, 5.963, 11.244], [5.526, 3.841, 10.698], [1.025, 2.388, 5.673], [9.637, 4.157, 6.421], [4.038, 8.484, 5.882], [7.383, 0.137, 8.297], [5.687, 0.768, 6.488], [4.766, 8.397, 10.799], [4.566, 4.703, 11.673], [10.253, 5.944, 10.374], [10.448, 8.305, 8.963], [4.641, 1.017, 9.605], [7.89, 4.717, 10.87], [1.365, 6.654, 7.611], [8.922, 6.267, 8.041], [8.272, 7.262, 10.362], [2.338, 7.752, 9.876], [2.509, 8.99, 5.988], [8.133, 9.264, 12.349], [2.26, 10.498, 5.463], [3.307, 1.377, 10.441], [4.19, 7.248, 8.259], [8.236, 1.189, 9.165], [9.948, 6.637, 5.695], [6.011, 10.142, 7.629], [7.526, 5.428, 6.001], [3.923, 7.355, 9.899], [5.747, 3.474, 6.403], [4.609, 1.897, 12.662], [4.978, 2.168, 6.942], [9.144, 6.272, 12.794], [10.368, 3.463, 12.541], [4.911, 2.234, 8.586], [9.001, 5.64, 6.55], [4.778, 2.662, 18.518], [5.216, 6.1, 6.363], [1.629, 1.094, 7.887], [0.382, 2.068, 11.928], [0.963, 3.523, 8.05], [4.94, 8.405, 12.457], [9.509, 7.036, 9.318], [5.791, 0.817, 12.286], [3.245, 2.192, 11.837], [10.247, 10.228, 15.209], [4.072, 5.979, 10.784], [5.039, 4.761, 13.202], [1.897, 1.736, 12.612], [6.573, 4.87, 8.456], [2.074, 9.091, 7.541], [7.308, 1.203, 12.705], [5.815, 0.798, 10.673], [9.996, 0.81, 12.378], [4.448, 2.33, 15.268], [8.513, 0.252, 12.048], [6.244, 4.941, 6.849], [4.938, 7.596, 6.891], [1.471, 7.997, 8.536], [6.199, 8.6, 7.163], [1.042, 6.544, 6.012], [1.518, 5.007, 5.728], [0.704, 3.779, 6.448], [1.19, 5.914, 16.749], [7.758, 3.651, 14.4], [6.403, 6.476, 20.689], [9.903, 3.953, 20.5], [6.482, 3.842, 18.395], [8.153, 5.361, 20.982], [8.148, 9.24, 22.435], [8.235, 10.359, 18.883], [6.403, 3.952, 20.498], [7.794, 2.458, 18.905], [2.902, 6.476, 20.691], [9.883, 5.24, 15.963], [4.652, 5.362, 20.981], [1.151, 0.113, 20.967], [8.156, 6.801, 22.502], [3.09, 4.966, 16.678], [9.902, 1.233, 20.681], [10.287, 1.322, 14.786], [4.851, 7.95, 18.29], [1.332, 9.845, 15.07], [2.605, 2.145, 17.347], [4.65, 9.241, 22.439], [4.652, 6.8, 22.505], [4.558, 7.488, 15.464], [6.4, 9.204, 20.486], [4.65, 3.987, 22.451], [9.902, 6.479, 20.68], [4.65, 1.545, 22.496], [9.903, 9.207, 20.484], [6.403, 7.951, 22.072], [4.506, 6.38, 17.054], [4.63, -0.04, 18.83], [2.902, 9.202, 20.485], [8.028, 7.783, 13.7], [8.15, 1.381, 17.389], [6.582, 2.551, 16.632], [6.483, 0.032, 16.933], [1.151, 5.361, 20.98], [9.903, 7.949, 22.067], [1.153, 3.987, 22.452], [1.152, 1.545, 22.498], [1.359, 5.062, 18.61], [2.902, 7.95, 22.072], [2.901, 1.228, 20.68], [7.892, 5.296, 18.655], [2.85, 8.328, 15.012], [9.902, 2.695, 22.08], [6.402, 2.694, 22.078], [3.498, 10.11, 16.45], [9.841, 9.077, 18.377], [8.151, 3.987, 22.454], [1.236, 3.818, 14.772], [2.9, 3.952, 20.496], [4.642, 5.168, 18.843], [2.509, 7.566, 17.152], [4.65, 0.112, 20.966], [1.147, 6.8, 22.502], [6.402, 1.228, 20.684], [8.5, 6.338, 17.046], [3.004, 3.796, 18.397], [8.152, 1.545, 22.5], [3.055, 9.222, 18.258], [1.192, 9.881, 18.722], [6.025, 5.07, 16.528], [9.419, 2.717, 16.735], [1.151, 9.24, 22.438], [9.666, 3.359, 14.972], [8.152, 0.115, 20.966], [5.286, 9.944, 12.914], [3.461, 8.162, 13.096], [6.424, 9.195, 18.421], [2.902, 2.694, 22.076], [1.63, 6.723, 14.792], [1.284, 5.253, 13.101], [9.334, 9.109, 14.552], [7.974, 7.995, 18.115], [7.614, 7.066, 15.477], [6.177, 7.496, 12.922], [2.152, 1.674, 15.234], [9.695, 10.331, 16.78], [5.901, 3.799, 14.922], [4.798, 1.302, 17.044], [10.312, 7.312, 17.47]]}, "notes_on_the_results": {"known_limit": "Where our DFT code holds a lanthanide's 4f shell in the core, it uses pslibrary's PAW files with an added f projector. That projector was set by agreement with VASP, so a repeat in VASP isn't wholly independent. "}, "run_times": ["melt and quench of 2 cells with the learned potential PET-MAD, 64 runs (155 atoms): 2,363 to 4,359 s each on 4 vCPUs (AMD EPYC, Intel Xeon).", "r²SCAN relaxation in our DFT code, 127 runs (155 atoms): 109 to 729 s each on 16 vCPUs (AMD EPYC, Intel Xeon).", "HSE06 single point in our DFT code, 4 runs (155 atoms): 402 to 594 s each on 16 vCPUs (AMD EPYC)."]}